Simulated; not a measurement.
{"property": "how strain changes a hop's barrier", "host": "anatase TiO2", "formula": "TiO2", "defect": "an interstitial La", "symbol": "La_i", "method": "Plane-wave PAW DFT, in a supercell of 162 sites with one k-point away from Γ, Gaussian smearing of 0.01 eV and no symmetry, at 0 K and without vibrations, dispersion or spin–orbit coupling. The starts are the lowest form and the highest saddle of the lowest path for long-range travel that a search with elastic bands had found in r²SCAN, without strain and with an older build. r²SCAN relaxed the atoms to 0.005 eV/Å without strain, and to 0.01 at each strain of the series. The saddle, to twice those forces, came from a minimum-mode search that tested its curvature and order once but not its ends, and was mostly followed by relaxations across that mode and our own Newton steps along it. HSE06 and PBEsol each moved the atoms again, without strain. Each method has its own lattice and elastic constants, and its cutoff's middle is 570 eV in r²SCAN, 510 eV in HSE06 and 510 eV in PBEsol. Each relaxed cell was searched for lower electronic states. A strained one starts from the unstrained structure and magnetic order, so another form may come lower under strain. Dipoles come from the stress less the perfect supercell's, averaged over the defect's own symmetry. Charged formation energies have Kumagai and Oba's correction, with r²SCAN's static permittivity and its slope in the strain. Their dipoles take the band edge's own slope, in place of the program's estimated offset. A barrier is a plain difference of energies.", "known_error": "This kind missed its check against measurements. The main methods missed five measured migration volumes, all small, by 93% of their mean size on average. Only one was in a host with a gap, germanium, where r²SCAN has the right sign but over twice the size. No saddle's anisotropy was checked. A migration volume can depend on the supercell's size, mostly in oxides and Ge. In r²SCAN a larger supercell changed 13 of 77 migration volumes by over 10% and 0.5 Å³, with a median of 19% among those. Ten of them were among the 32 in oxides, and two among the five in Ge.", "definitions": "Strain and stress are positive in tension. The conventional cell's a lies along x and its b in the plane of x and y, and tensors are listed as xx, yy, zz, yz, xz and xy. The elastic dipole is minus the formation energy's slope in the strain, with the atoms' chemical potentials fixed. The relaxation volume is that energy's slope in the pressure, where 1 Å³ is 6.24 meV/GPa. It's the crystal's change of volume at a fixed number of sites. An atom's listed neighbours are only its nearest, and may leave out bonds that are over about a tenth longer. A charged defect's values depend on where its electrons go, and have the Fermi level tied to the valence band's top unless they name the conduction band. Where a strain splits either edge, dipoles and slopes take its mean. The barrier is the saddle's energy over the lowest form's, which needn't lie beside it, and leaves out the defect's formation. The migration dipole is the saddle's less the mean over the lowest form's orientations, and a positive migration volume means that pressure raises the barrier. Under biaxial strain the crystal is a film on the named plane with a free face, and under uniaxial stress a bar along the named direction with free sides, both by linear elasticity. Slopes are for the printed orientation under each equivalent plane or direction. The series takes at each sign the one that lowers the energy most, as if the defect could turn, and does so for the form and the saddle separately, so it gives the easiest copy of this hop, which needn't be enough for long-range travel. The barrier's slopes hold only while a strain splits the lowest form's orientations by less than kT.", "notes": ["This host's static permittivity grows quickly under tension, and its inverse is extrapolated linearly, so charged states' values there are less sure.", "In its lowest form the added La has taken a site of Ti, and the atom between the sites is the Ti that it ousted.", "Another saddle on the path lay within 0.15 eV of this one, and could become the highest under strain.", "Another form lay within 0.15 eV of the lowest, and could fall below it under strain.", "This charge needn't be the stable one at a given Fermi level.", "Without strain, one such path runs only within one plane, or any equivalent one, and the search found none as low that spreads further.", "At a volume change of -1.5% in r²SCAN, the lowest form may have changed its form, as an atom moved 0.67 Å.", "At a biaxial strain of -2% in r²SCAN, the lowest form may have changed its form, as an atom moved 0.36 Å and its energy is 15 meV higher than the stresses account for.", "At a biaxial strain of +1% in r²SCAN, the lowest form may have changed its form, as an atom moved 0.48 Å.", "At a biaxial strain of +2% in r²SCAN, the lowest form may have changed its form, as an atom moved 0.48 Å.", "In r²SCAN the migration volume is -6.4 Å³ by the energies at the two pressures, against -8.2 by the stress, so it's unsure or changes quickly with the volume."], "host_crystal": {"space_group": "I4_1/amd", "a_b_c_Å": {"r²SCAN": [3.777, 3.777, 9.581], "HSE06": [3.759, 3.759, 9.586], "PBEsol": [3.77, 3.77, 9.553]}, "volume_per_atom_Å3": {"r²SCAN": 11.39, "HSE06": 11.29, "PBEsol": 11.31}, "bulk_modulus_GPa": {"r²SCAN": 189, "HSE06": 201, "PBEsol": 181}, "elastic_constants_in_r²SCAN_GPa": {"C11": 363, "C12": 159, "C13": 152, "C33": 209, "C44": 51, "C66": 65}, "band_gap_eV": {"r²SCAN": 2.52, "HSE06": 3.71, "PBEsol": 2.1}, "gap_under_pressure_meV_per_GPa": {"r²SCAN": -3.4, "HSE06": -1.3, "PBEsol": -7.5}}, "lowest_form": {"charge": 3, "net_spin_μB": 0, "structure_in_r²SCAN": {"point_group_within_0.1_Å": "m", "in_words": "One La has 6 O at 2.20 to 2.44 Å and 2 Ti at 3.16 to 3.19 Å, and lies 0.47 Å from a site of Ti, which in the perfect crystal has 6 neighbours at a mean 1.95 Å. One Ti lies between the sites, with 5 O at 1.81 to 1.93 Å. The host's other largest moves are O by 0.78 Å, O by 0.76 Å, O by 0.66 Å and Ti by 0.47 Å.", "nearest_atoms_Å": ["La 1.17 0.00 1.06", "Ti -1.17 0.00 -1.06", "O -1.25 0.00 0.75", "O 0.66 -0.01 -1.30", "O -1.22 -1.77 -1.75", "O -1.21 1.78 -1.72", "O -3.10 0.01 -1.14", "O 3.24 0.01 1.79", "O 0.71 -2.10 0.39", "O 0.68 2.12 0.40", "O 0.65 0.02 3.27", "Ti 2.93 0.03 3.71", "O 4.68 -0.02 3.73"]}, "Bader_charges_and_volumes_in_r²SCAN": "La +2.17 e and 18.2 Å³; Ti +2.24 e and 7.0 Å³; the perfect host's O -1.19 e and 13.6 Å³; the perfect host's Ti +2.37 e and 6.9 Å³", "elastic_dipole_eV": {"r²SCAN": [50.8, 53.0, 44.4, 0.0, 7.2, 0.0], "HSE06": [53.8, 55.2, 47.3, 0.0, 7.0, 0.0], "PBEsol": [47.5, 50.9, 41.6, 0.0, 6.8, 0.0]}, "relaxation_volume_Å3": {"r²SCAN": 39.7, "HSE06": 40.0, "PBEsol": 38.8}, "relaxation_volume_with_the_Fermi_level_at_the_conduction_band_Å3": {"r²SCAN": 38.1, "HSE06": 39.3, "PBEsol": 35.2}}, "saddle": {"charge": 3, "net_spin_μB": 0, "structure_in_r²SCAN": {"point_group_within_0.1_Å": "1", "in_words": "One La lies between the sites, with 9 O at 2.21 to 2.83 Å and 3 Ti at 3.13 to 3.19 Å. One Ti lies between the sites, with 4 O at 1.77 to 1.87 Å. One O lies between the sites, with 2 Ti at 1.77 to 1.90 Å. A site of Ti, which in the perfect crystal has 6 neighbours at a mean 1.95 Å, is empty, with 3 O at 1.97 to 2.03 Å and 1 O at 2.22 Å from its middle. A site of O, which in the perfect crystal has 3 neighbours at a mean 1.95 Å, is empty, with 2 Ti at 2.23 to 2.31 Å from its middle. A site of O, which in the perfect crystal has 3 neighbours at a mean 1.95 Å, is empty, with 1 Ti at 2.23 Å from its middle. In all, the count of empty sites is 4, and that of guests and atoms off their own sites 5. The host's other largest moves are Ti by 0.47 Å, O by 0.45 Å, O by 0.43 Å and Ti by 0.34 Å.", "nearest_atoms_Å": ["Ti 1.88 -0.62 0.44", "O 1.91 -0.41 2.20", "O 0.34 0.36 0.55", "La -0.60 0.12 -1.43", "Ti -4.02 0.09 -2.20", "O 3.47 0.11 0.16", "O -2.35 0.08 -2.92", "Ti -0.60 0.17 2.13", "O 1.32 -1.80 -0.90", "Ti 3.71 0.19 2.26", "O 1.42 2.05 -1.01", "O -2.10 2.09 -1.09", "O -2.04 -1.87 -1.10", "O 1.47 0.07 -2.71", "O 3.82 -1.87 2.45", "O -0.36 1.97 -3.25", "O -0.38 -1.78 -3.31", "Ti -2.23 -2.07 -3.02", "Ti -2.21 2.32 -2.96"]}, "Bader_charges_and_volumes_in_r²SCAN": "La +2.19 e and 16.9 Å³; Ti +2.24 e and 8.1 Å³; O -1.08 e and 12.7 Å³", "elastic_dipole_eV": {"r²SCAN": [48.8, 40.3, 33.4, 1.7, 6.4, -1.7], "HSE06": [51.3, 43.1, 36.3, 1.9, 6.1, -2.2], "PBEsol": [45.2, 37.3, 31.0, 1.5, 5.6, -1.5]}, "relaxation_volume_Å3": {"r²SCAN": 31.5, "HSE06": 32.3, "PBEsol": 30.1}, "relaxation_volume_with_the_Fermi_level_at_the_conduction_band_Å3": {"r²SCAN": 29.8, "HSE06": 31.7, "PBEsol": 26.5}}, "hop": {"largest_moves_between_its_ends": "Ti by (0.1, -1.4, 1.5) Å, La by (1.3, 0.1, -0.9) Å and O by (-0.2, -0.9, 0.2) Å", "barrier_eV": {"r²SCAN": 1.35, "HSE06": 1.55, "PBEsol": 1.25}, "migration_dipole_eV": {"r²SCAN": [-3.2, -11.6, -11.0, 1.7, 6.4, -1.7], "HSE06": [-3.2, -11.4, -11.0, 1.9, 6.1, -2.2], "PBEsol": [-4.0, -11.9, -10.6, 1.5, 5.6, -1.5]}, "migration_volume_Å3": {"r²SCAN": -8.2, "HSE06": -7.6, "PBEsol": -8.7}, "slopes_of_the_barrier": {"meV_per_%_of_biaxial_strain": {"(0 0 1)": {"r²SCAN": -12, "HSE06": -7, "PBEsol": -4}}, "meV_per_%_of_strain_under_uniaxial_stress": {"[1 0 0]": {"r²SCAN": -55, "HSE06": -52, "PBEsol": -48}, "[0 1 0]": {"r²SCAN": 45, "HSE06": 46, "PBEsol": 44}}}, "classical_rates_with_an_assumed_prefactor_of_1e13_per_s": {"at_400_°C": {"log10_of_hops_per_s": {"r²SCAN": 2.9, "HSE06": 1.4, "PBEsol": 3.6}, "factor_at_1_GPa_of_pressure": {"r²SCAN": 2.4, "HSE06": 2.3, "PBEsol": 2.5}, "range_of_the_methods_in_decades": 2.2}}}, "agreement_of_the_methods": "Each of the defect's volumes and slopes has 3 methods. Of the 8 that aren't close to zero, they agree on every sign, and their range is a median 11% of the largest size.", "series_in_r²SCAN": {"hydrostatic_pressure": {"volume_change_%": [-1.5, 0.0, 1.5], "pressure_GPa": [2.9, 0.0, -2.78], "lowest_form": {"mean_distance_from_La_to_its_6_nearest_O_Å": [2.313, 2.308, 2.315]}, "saddle": {"mean_distance_from_La_to_its_3_nearest_O_Å": [2.314, 2.314, 2.316]}, "barrier_eV": [1.263, 1.35, 1.49]}, "biaxial_strain_on_(0 0 1)": {"strain_%": [-2.0, -1.0, 0.0, 1.0, 2.0], "stress_GPa": [-5.89, -2.97, 0.0, 3.04, 6.17], "volume_change_per_unit_strain": 0.54, "lowest_form": {"mean_distance_from_La_to_its_6_nearest_O_Å": [2.317, 2.309, 2.308, 2.299, 2.303]}, "saddle": {"mean_distance_from_La_to_its_3_nearest_O_Å": [2.32, 2.317, 2.314, 2.311, 2.308]}, "barrier_eV": [1.397, 1.36, 1.35, 1.356, 1.38]}, "uniaxial_stress_along_[1 0 0]_unless_another_is_named": {"strain_%": [-1.0, 0.0, 1.0], "stress_GPa": [-2.46, 0.0, 2.42], "volume_change_per_unit_strain": 0.22, "lowest_form": {"direction": ["[1 0 0]", null, "[0 1 0]"], "mean_distance_from_La_to_its_6_nearest_O_Å": [2.306, 2.308, 2.305]}, "saddle": {"direction": ["[0 1 0]", null, "[1 0 0]"], "mean_distance_from_La_to_its_3_nearest_O_Å": [2.321, 2.314, 2.318]}, "barrier_eV": [1.318, 1.35, 1.308]}}, "run_times": ["r²SCAN relaxation and search for lower states of the perfect supercell, in the DFT code (162 atoms): 199 s on 8 vCPUs (AMD EPYC).", "r²SCAN relaxation and search for lower states, in the DFT code (163 atoms): 428 s on 8 vCPUs (Intel Xeon).", "r²SCAN relaxations and searches for lower states under strain of the perfect supercell, in the DFT code, 4 runs (162 atoms): 384 to 749 s each on 8 vCPUs (AMD EPYC).", "r²SCAN relaxations and searches for lower states under strain, in the DFT code (163 atoms): 3,826 s on 8 vCPUs (AMD EPYC 9755).", "r²SCAN saddle search and search for lower states, in the DFT code (163 atoms): 1,458 s on 8 vCPUs (Intel Xeon).", "r²SCAN saddle searches and searches for lower states under strain, in the DFT code (163 atoms): 3,635 s on 8 vCPUs (Intel Xeon).", "HSE06 relaxation and search for lower states of the perfect supercell, in the DFT code (162 atoms): 39 s on one H200.", "HSE06 relaxation and search for lower states, in the DFT code (163 atoms): 38 s on one H100.", "HSE06 saddle search and search for lower states, in the DFT code (163 atoms): 45 s on one H100.", "PBEsol relaxation and search for lower states of the perfect supercell, in the DFT code (162 atoms): 100 s on 8 vCPUs (AMD EPYC).", "PBEsol relaxation and search for lower states, in the DFT code (163 atoms): 164 s on 8 vCPUs (AMD EPYC 9755).", "PBEsol saddle search and search for lower states, in the DFT code (163 atoms): 190 s on 8 vCPUs (Intel Xeon)."]}